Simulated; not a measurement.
{"formula": "Ag7Ga2", "space_group": "P-31m", "property": "optical response and colour of a metal", "method": {"name": "r²SCAN", "program": "dft", "known_error": "In our tests on 21 metals, its reflectance near 633 nm missed the measured one by 4 percentage points in the median, but by 19 to 28 in copper, TiN and AuAl₂, and in an earlier test by 38 in VN."}, "notes": ["The spectrum is that of independent particles, without local fields or spin–orbit coupling. The free electrons' damping isn't calculated, but taken as 0.1 eV. The transitions between bands are smeared by 0.1 eV, and their lifetimes, which would smooth peaks and dips, are left out.", "A reflectance is a flat surface's at normal incidence, and the colour is that of its mirror reflection in daylight. They and ε are means over polarisations. The film is free-standing and has that mean ε, and the sunlight is AM1.5G. The sphere is far smaller than the wavelength, and a value for a range is a mean over photon energy.", "r²SCAN puts the filled d bands of Ag too high, so any transitions from them begin too low, in a true metal by some tenths of an eV.", "The lowest plasmon is taken as the first energy at which ε₁ rises through zero with an ε₂ under 2, or under 5 if that zero is sharp. The strongest peak of energy loss can lie far higher. Over 8 eV ε₁ often grazes zero, so the plasmon can be many eV wide, and another zero could have counted. Its energy hasn't been tested against measurement."], "structure": {"cell": {"a": 5.035, "c": 7}, "sites": [["Ag", "1a", 0, 0, 0], ["Ag", "6k", 0.3366, 0, 0.3308], ["Ga", "2c", "1/3", "2/3", 0]], "relaxed_in": "r²SCAN", "starting_structure": "a calculated one from the Alexandria database"}, "values": {"unscreened_plasma_energy_of_free_electrons_eV": 7.42, "least_unscreened_plasma_energy_over_polarisations_eV": 7.19, "polarisation_of_plasmon_and_onset": "none, as they are those of the mean ε", "lowest_plasmon_eV": 8.49, "interband_onset_eV": null, "reflectance_percent": {"450 nm": 74, "550 nm": 76, "633 nm": 81, "650 nm": 81}, "permittivity_at_633_nm": {"ε1": -22, "ε2": 12}, "interband_ε2": {"0.5 eV": 78, "0.75 eV": 46, "1 eV": 32, "1.25 eV": 28, "1.5 eV": 26, "2 eV": 11, "3 eV": 5.7, "5 eV": 3.1}, "plasmonic_quality_−ε1/ε2_at_633_nm": 1.8, "colour_CIELAB": {"L*": 90, "a*": 2, "b*": 2, "C*": 3}, "sunlight_absorbed_by_an_opaque_piece_percent": 19, "daylight_through_a_10_nm_film_percent": 30, "width_of_hyperbolic_range_eV": 0.0, "absorption_of_a_small_sphere_in_water_um2_per_um3": {"400 to 700 nm": 16, "700 to 1350 nm": 2.1}, "mean_interband_ε2_from_800_to_2500_nm": 39}, "ground_state": {"method": "r²SCAN", "program": "dft", "energy_above_hull_meV_per_atom": 31, "magnetic_order": "none"}, "notes_on_the_results": {"notes": ["The free electrons' plasma energy is 7.42 eV (7.2 across c and 7.9 along c). With the transitions between bands, the lowest plasmon lies at 8.49 eV, where the mean ε₁ rises through zero and ε₂, with the free electrons' part, is 1.8.", "The mean ε₂ of the transitions between bands is already over 1 at 0.3 eV, the lowest energy that is looked at, so no onset is given. A clear window, in which it stays under 1 just above the plasmon, is looked for only where the plasmon lies under 5 eV.", "At 633 nm, by axis, ε is −28 + 14i across c and −11 + 8.5i along c. Depending on the polarisation, it reflects 85% across c and 71% along c, a contrast of 14 points.", "Between 0.5 and 5 eV, a small sphere of it in water absorbs with its most prominent peak at 4.87 eV, where its cross-section for each volume is 136 μm² per μm³ and ε is −2.1 + 3.1i for the polarisation that absorbs most. The sphere's plasmon needs ε₁ near −3.5 and a small ε₂.", "The remaining notes are on the crystal's structure and ground state.", "The crystal lies 31 meV per atom above another structure of this formula, one built by analogy in space group P-62m."]}, "run_times": {"this_property": ["r²SCAN single point with independent-particle optics (9 atoms, 384 k-points, 128 bands, k·p interpolation between the k-points): 1.7 min on 4 vCPUs (AMD EPYC)."]}}